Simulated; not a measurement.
{"material": "WIr₃ on CdTe(001)", "family": "metallic compounds on III–V and II–VI semiconductors", "design": {"semiconductor": "CdTe", "face": "(001)", "contact": "WIr3"}, "name": "WIr₃ on CdTe(001)", "semiconductor": "CdTe", "semiconductor_face": "(001)", "contact": "WIr3", "contact_structure": "relaxed from COD 1538094", "contact_space_group": "P6_3/mmc", "spin": "none, so any magnetic order is left out", "terminating_element": null, "segregated_element": null, "method": "Periodic cells of alternating semiconductor and contact, each with two interfaces and its own orientation of the contact, which takes the strain. The learned potential PET-MAD chose each cell's endings and arrangement. Our DFT code then relaxed all but the semiconductor's middle in r²SCAN (PAW, 480 eV). A barrier joins r²SCAN's Fermi level to the bulk's HSE06 band edges through the electrostatic potential in that middle, with spin–orbit coupling in the valence edge. It and the interface energy are means of the cell's two interfaces. The interface energy is against the bulk semiconductor and the strained contact, whose strain energy is the learned potential's, at the chemical potentials given, and against the pure element for any added atoms. A relaxation has settled once its forces are under 0.12 eV/Å and the next step promises under 0.03 eV, or once they are under 0.35 eV/Å and two steps have gained under 0.03 eV.", "check_against_measurements": {"summary": "This method failed its comparison with measurements on such contacts. Against 47 published barriers of cleanly laid contacts on III–V crystals, nearly all pure metals and two on an antimony-covered face, it was 0.30 eV off (root mean square), and 0.19 eV too low on average. The difference between two contacts on one crystal was 0.22 eV off, which is worse than the 0.17 eV of predicting none, though the difference between two semiconductors under one metal did beat that. These compounds, the ordered alloys and interface energies are unchecked. So these values are this method's, and aren't known to be a real contact's.", "properties": {}}, "notes": ["with one cell, the barrier is that of the arrangement found, and another search could give a different one", "every interface is clean and at 0 K; the search lets the outer 3 to 4 Å of each crystal mix, which for a reactive metal can take up most or all of the contact, as that may be only 11 Å thick", "the search is short and can miss the lowest arrangement, and the barriers have no image lowering or band bending", "the k-mesh is shifted to leave out the zone's centre, so states at a band's very edge aren't sampled; a negative barrier means that the Fermi level lies in the band, and its size is rough", "VASP supplied the band edges' small steps from the k-mesh to the true extrema, and the spin–orbit shift", "the comparison with measurements above has no II–VI crystal; in a separate one, electron barriers on ZnS, ZnTe and CdTe were nearly 0.4 eV too low"], "caution": "Some of these results are doubtful; see the notes after them.", "electron_barrier_eV": 0.78, "hole_barrier_eV": 0.47, "hse06_band_gap_eV": 1.24, "interface_energy_J_per_m2": 1.53, "values_are": "means over the cells", "cells_without_a_result": 0, "barrier_standard_error_eV": 0.14, "barrier_standard_error_is": "from the 0.14 eV by which such a contact's cells usually scatter", "chemical_potentials_against_the_elements_eV": {"Cd": -0.57, "Te": -0.57, "W": -0.73, "Ir": -0.24}, "cells": [{"contact_face": "(11-20)", "contact_strains_percent": [5.5, -2.8], "area_angstrom2": 86.1, "formula": "Cd28Ir56Te32W16", "electron_barrier_eV": 0.78, "hole_barrier_eV": 0.47, "interface_energy_J_per_m2": 1.53, "rough_electron_barriers_at_the_semiconductors_upper_and_lower_faces_from_the_field_in_its_middle_eV": [0.87, 0.68], "k_mesh": [4, 4, 1], "largest_force_eV_per_angstrom": 0.096, "relaxation_settled": true, "thickest_mixed_layer_angstrom": 0.0, "contact_atoms": 72, "contact_atoms_over_3.6_angstrom_from_the_semiconductors": 43, "structure_from_the_learned_potential": {"lattice_angstrom": [[9.278, 0.0, 0.0], [0.0, 9.278, 0.0], [4.323, 0.414, 35.853]], "species": ["Ir", "Ir", "Ir", "Ir", "Ir", "Ir", "Ir", "Ir", "W", "Ir", "Ir", "Ir", "Ir", "W", "W", "W", "Ir", "Ir", "Ir", "Ir", "Ir", "Ir", "Ir", "Ir", "Te", "Te", "Te", "Te", "Cd", "Cd", "Cd", "Cd", "Te", "Te", "Te", "Te", "Cd", "Cd", "Cd", "Cd", "Te", "Te", "Te", "Te", "Cd", "Cd", "Cd", "Cd", "Te", "Te", "Te", "Te", "Cd", "Cd", "Cd", "Cd", "Te", "Te", "Te", "Te", "Cd", "Cd", "Cd", "Cd", "Te", "Te", "Te", "Te", "Cd", "Cd", "Cd", "Cd", "Te", "Te", "Te", "Te", "Cd", "Cd", "Cd", "Cd", "Te", "Te", "Te", "Te", "Ir", "Ir", "Ir", "Ir", "Ir", "Ir", "Ir", "Ir", "W", "W", "W", "Ir", "W", "Ir", "Ir", "Ir", "Ir", "Ir", "Ir", "Ir", "Ir", "Ir", "Ir", "Ir", "Ir", "Ir", "W", "W", "Ir", "Ir", "W", "W", "Ir", "Ir", "Ir", "Ir", "Ir", "Ir", "Ir", "Ir", "Ir", "Ir", "W", "W", "Ir", "Ir", "W", "W"], "cartesian_positions_angstrom": [[8.951, 4.203, -15.23], [1.987, 5.752, -15.207], [4.304, 4.209, -15.213], [6.622, 5.751, -15.194], [4.31, 8.846, -15.219], [1.987, 1.096, -15.21], [8.945, 8.844, -15.213], [6.622, 1.108, -15.2], [6.653, 3.394, -13.855], [1.983, 8.064, -13.865], [4.3, 1.871, -13.857], [8.949, 1.879, -13.856], [6.611, 8.112, -13.848], [1.957, 3.463, -13.814], [4.302, 6.544, -13.779], [8.941, 6.493, -13.746], [4.418, 4.19, -12.526], [1.991, 1.19, -12.516], [9.013, 8.847, -12.514], [6.575, 5.852, -12.468], [8.836, 4.189, -12.488], [4.241, 8.864, -12.483], [6.602, 1.119, -12.454], [1.946, 5.714, -12.431], [6.586, 3.544, -11.01], [1.989, 8.198, -11.029], [2.596, 3.291, -10.981], [7.346, 7.796, -10.913], [4.383, 6.251, -10.688], [9.034, 1.611, -10.709], [0.218, 5.199, -10.016], [4.978, 0.435, -9.959], [9.27, 2.708, -8.197], [4.653, 7.278, -8.162], [4.653, 2.551, -8.178], [0.036, 7.263, -8.155], [6.947, 2.302, -6.574], [7.012, 6.92, -6.57], [2.342, 2.28, -6.597], [2.326, 6.938, -6.55], [6.959, 4.639, -4.92], [6.959, 9.278, -4.92], [2.32, 4.639, -4.92], [2.32, 9.278, -4.92], [0.0, 0.0, -3.28], [0.0, 4.639, -3.28], [4.639, 0.0, -3.28], [4.639, 4.639, -3.28], [0.0, 2.32, -1.64], [0.0, 6.959, -1.64], [4.639, 2.32, -1.64], [4.639, 6.959, -1.64], [2.32, 6.959, 0.0], [2.32, 2.32, 0.0], [6.959, 6.959, 0.0], [6.959, 2.32, 0.0], [2.32, 9.278, 1.64], [2.32, 4.639, 1.64], [6.959, 9.278, 1.64], [6.959, 4.639, 1.64], [4.639, 4.639, 3.28], [4.639, 0.0, 3.28], [9.278, 4.639, 3.28], [9.278, 0.0, 3.28], [4.639, 6.959, 4.92], [4.639, 2.32, 4.92], [9.278, 6.959, 4.92], [9.278, 2.32, 4.92], [6.916, 2.34, 6.62], [6.949, 6.947, 6.563], [2.304, 2.427, 6.524], [2.28, 7.018, 6.582], [2.664, 0.108, 8.063], [7.204, 4.669, 8.204], [7.305, 9.239, 8.216], [2.58, 4.667, 8.233], [5.123, 5.157, 9.976], [0.673, 0.273, 9.967], [6.138, 8.637, 10.66], [1.516, 4.029, 10.715], [3.09, 7.406, 10.809], [7.995, 2.495, 10.94], [8.545, 6.723, 10.968], [3.999, 2.158, 10.952], [6.338, 6.161, 12.44], [1.756, 1.57, 12.437], [8.688, 9.295, 12.436], [4.04, 9.168, 12.452], [4.005, 4.591, 12.475], [8.641, 4.549, 12.504], [1.628, 6.172, 12.513], [6.192, 1.543, 12.512], [1.662, 8.516, 13.727], [6.308, 8.466, 13.752], [8.634, 2.26, 13.791], [3.992, 6.897, 13.825], [3.954, 2.332, 13.825], [8.634, 6.945, 13.833], [1.668, 3.852, 13.845], [6.32, 3.858, 13.843], [6.308, 6.163, 15.183], [8.622, 4.63, 15.19], [1.669, 6.162, 15.196], [3.992, 4.619, 15.198], [3.997, 9.256, 15.176], [6.308, 1.519, 15.196], [1.661, 1.521, 15.196], [8.626, 9.253, 15.201], [6.308, 8.5, 16.523], [1.675, 8.5, 16.509], [6.31, 3.838, 16.513], [1.662, 3.843, 16.521], [8.623, 2.28, 16.533], [3.983, 2.275, 16.544], [8.626, 6.941, 16.534], [3.983, 6.946, 16.516], [6.311, 1.526, 17.913], [1.67, 1.522, 17.916], [8.631, 9.255, 17.906], [3.986, 9.25, 17.905], [8.628, 4.618, 17.921], [3.991, 4.62, 17.917], [6.305, 6.165, 17.925], [1.669, 6.17, 17.929], [6.311, 3.862, 19.298], [1.669, 3.866, 19.286], [6.301, 8.481, 19.292], [1.669, 8.478, 19.31], [8.625, 6.92, 19.31], [3.983, 6.921, 19.322], [8.618, 2.307, 19.321], [3.987, 2.3, 19.315]]}, "structure_relaxed_in_r2scan": {"lattice_angstrom": [[9.278, 0.0, 0.0], [0.0, 9.278, 0.0], [4.112, 0.454, 35.829]], "species": ["Ir", "Ir", "Ir", "Ir", "Ir", "Ir", "Ir", "Ir", "W", "Ir", "Ir", "Ir", "Ir", "W", "W", "W", "Ir", "Ir", "Ir", "Ir", "Ir", "Ir", "Ir", "Ir", "Te", "Te", "Te", "Te", "Cd", "Cd", "Cd", "Cd", "Te", "Te", "Te", "Te", "Cd", "Cd", "Cd", "Cd", "Te", "Te", "Te", "Te", "Cd", "Cd", "Cd", "Cd", "Te", "Te", "Te", "Te", "Cd", "Cd", "Cd", "Cd", "Te", "Te", "Te", "Te", "Cd", "Cd", "Cd", "Cd", "Te", "Te", "Te", "Te", "Cd", "Cd", "Cd", "Cd", "Te", "Te", "Te", "Te", "Cd", "Cd", "Cd", "Cd", "Te", "Te", "Te", "Te", "Ir", "Ir", "Ir", "Ir", "Ir", "Ir", "Ir", "Ir", "W", "W", "W", "Ir", "W", "Ir", "Ir", "Ir", "Ir", "Ir", "Ir", "Ir", "Ir", "Ir", "Ir", "Ir", "Ir", "Ir", "W", "W", "Ir", "Ir", "W", "W", "Ir", "Ir", "Ir", "Ir", "Ir", "Ir", "Ir", "Ir", "Ir", "Ir", "W", "W", "Ir", "Ir", "W", "W"], "cartesian_positions_angstrom": [[9.146, 4.241, -15.227], [2.184, 5.795, -15.214], [4.508, 4.237, -15.216], [6.828, 5.789, -15.197], [4.511, 8.882, -15.22], [2.182, 1.149, -15.221], [9.135, 8.886, -15.219], [6.824, 1.142, -15.196], [6.854, 3.458, -13.837], [2.191, 8.126, -13.902], [4.512, 1.893, -13.848], [9.138, 1.901, -13.85], [6.797, 8.13, -13.852], [2.183, 3.484, -13.842], [4.524, 6.548, -13.767], [9.167, 6.496, -13.734], [4.536, 4.197, -12.532], [2.183, 1.229, -12.527], [9.204, 8.846, -12.518], [6.836, 5.85, -12.479], [9.153, 4.196, -12.454], [4.415, 8.85, -12.454], [6.806, 1.175, -12.462], [2.204, 5.849, -12.49], [6.645, 3.532, -11.034], [2.047, 8.162, -11.014], [2.477, 3.512, -11.032], [7.298, 8.025, -10.988], [4.569, 6.298, -10.753], [9.164, 1.598, -10.711], [-0.008, 5.152, -9.877], [4.837, 0.541, -9.914], [9.232, 2.646, -8.15], [4.623, 7.307, -8.181], [4.606, 2.678, -8.174], [-0.024, 7.322, -8.175], [6.865, 2.294, -6.557], [6.969, 6.927, -6.565], [2.333, 2.283, -6.573], [2.276, 6.936, -6.563], [6.959, 4.639, -4.92], [6.959, 9.278, -4.92], [2.32, 4.639, -4.92], [2.32, 9.278, -4.92], [0.0, 0.0, -3.28], [0.0, 4.639, -3.28], [4.639, 0.0, -3.28], [4.639, 4.639, -3.28], [0.0, 2.32, -1.64], [0.0, 6.959, -1.64], [4.639, 2.32, -1.64], [4.639, 6.959, -1.64], [2.32, 6.959, 0.0], [2.32, 2.32, 0.0], [6.959, 6.959, 0.0], [6.959, 2.32, 0.0], [2.32, 9.278, 1.64], [2.32, 4.639, 1.64], [6.959, 9.278, 1.64], [6.959, 4.639, 1.64], [4.639, 4.639, 3.28], [4.639, 0.0, 3.28], [9.278, 4.639, 3.28], [9.278, 0.0, 3.28], [4.639, 6.959, 4.92], [4.639, 2.32, 4.92], [9.278, 6.959, 4.92], [9.278, 2.32, 4.92], [6.906, 2.331, 6.624], [6.946, 6.91, 6.57], [2.299, 2.375, 6.532], [2.272, 6.98, 6.57], [2.73, 0.035, 8.085], [7.322, 4.636, 8.195], [7.312, 9.221, 8.216], [2.7, 4.639, 8.189], [5.289, 5.145, 10.006], [0.711, 0.259, 9.936], [6.166, 8.718, 10.722], [1.578, 4.181, 10.701], [3.253, 7.36, 10.825], [8.236, 2.441, 11.007], [8.638, 6.835, 11.006], [4.039, 2.232, 10.991], [6.377, 6.26, 12.457], [1.674, 1.665, 12.442], [8.628, 9.282, 12.447], [3.98, 9.261, 12.468], [3.99, 4.66, 12.459], [8.639, 4.612, 12.529], [1.64, 6.27, 12.512], [6.236, 1.642, 12.514], [1.643, 8.619, 13.717], [6.276, 8.565, 13.727], [8.617, 2.34, 13.82], [4.012, 6.982, 13.831], [3.95, 2.39, 13.818], [8.629, 6.996, 13.877], [1.66, 3.942, 13.844], [6.31, 3.946, 13.83], [6.3, 6.234, 15.196], [8.624, 4.689, 15.209], [1.664, 6.23, 15.206], [3.977, 4.688, 15.189], [3.977, 9.329, 15.182], [6.293, 1.599, 15.202], [1.658, 1.597, 15.201], [8.616, 9.325, 15.199], [6.297, 8.565, 16.505], [1.654, 8.563, 16.507], [6.303, 3.918, 16.498], [1.67, 3.918, 16.513], [8.622, 2.36, 16.531], [3.977, 2.358, 16.534], [8.617, 7.014, 16.523], [3.978, 7.02, 16.502], [6.302, 1.596, 17.895], [1.659, 1.589, 17.901], [8.617, 9.322, 17.9], [3.976, 9.318, 17.898], [8.617, 4.696, 17.913], [3.982, 4.703, 17.908], [6.293, 6.249, 17.909], [1.664, 6.249, 17.915], [6.297, 3.934, 19.278], [1.667, 3.932, 19.278], [6.304, 8.555, 19.284], [1.668, 8.55, 19.298], [8.624, 7.003, 19.306], [3.984, 7.008, 19.309], [8.622, 2.376, 19.314], [3.976, 2.376, 19.304]]}}], "notes_on_the_results": {"notes": ["in cell 1 the two interfaces together are rich in the semiconductor's anions, as the search could choose among a face's endings and add atoms; a real contact with fewer to draw on could have another barrier", "the chemical potentials given are in the middle of the range that the two crystals allow; the search could add or remove atoms at those, as if from a reservoir, and the interface energy includes what that gained; had the two crystals been their only source, with pure elements left over, the same cells would give about 1.9 J/m², or less if those elements reacted in turn", "the calculated gap is 0.2 to 0.4 eV narrower than the measured one"]}, "run_times": ["structure search with the learned potential PET-MAD (132 atoms): 817 s on 16 vCPUs (AMD EPYC).", "r²SCAN relaxation in our DFT code (132 atoms): 482 s on 16 vCPUs (AMD EPYC).", "r²SCAN single point in our DFT code (132 atoms): 330 s on 60 vCPUs (AMD EPYC)."]}